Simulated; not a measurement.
{"formula": "Mg2Si2As3P", "space_group": "C2", "property": "relaxed structure and formation energy", "method": {"name": "r²SCAN", "program": "dft", "known_error": "On compounds other than oxides and halides in our tests, it missed measured formation enthalpies by 0.06 eV per atom and volumes by 1.6% on average. Its competing phases and elements may have used any of our builds. Put on one zero, their energies agreed within 0.13 meV per atom in nine of ten, but about one magnetic run in fifty ended in another state."}, "notes": ["A learned potential took the relaxation's first steps, and DFT finished it. No distortion of lower symmetry was looked for, except any that an order of spins or orbitals brings, so the crystal may be unstable against one.", "The hull is built from a list of measured and predicted phases of these elements, in the same method. Most of those were relaxed by a learned potential and then loosely by DFT, which in a few left the potential's cell as it was.", "A label such as As1 counts that element's sites, in the structure's order.", "The formation energy is relative to hcp Mg, diamond Si, black As (not its usual form) and black P (measured enthalpies usually start from red P or else from white P, which lies higher).", "Our list of phases has no other structure of this formula, so none was compared.", "The gap in r²SCAN is typically 20 to 30% too narrow, by our tests."], "structure": {"cell": {"a": 12.021, "b": 5.885, "c": 5.848, "beta": 118.53}, "sites": [["Mg", "4c", 0.1212, 0, 0.8647], ["Si", "4c", 0.123, 0.4879, 0.3784], ["As", "2a", 0, 0.7034, 0], ["As", "4c", 0.2501, 0.7409, 0.7149], ["P", "2b", 0, 0.2853, 0.5]], "relaxed_in": "r²SCAN", "before_relaxation": {"source": "a calculated one from the Open Quantum Materials Database", "space_group": "C2", "cell": {"a": 12.108, "b": 5.93, "c": 5.89, "beta": 118.42}, "sites": [["Mg", "4c", 0.1208, 0, 0.864], ["Si", "4c", 0.1227, 0.4859, 0.379], ["As", "2a", 0, 0.703, 0], ["As", "4c", 0.2498, 0.7398, 0.7163], ["P", "2b", 0, 0.2827, 0.5]]}}, "values": {"formation_energy_eV_per_atom": -0.445, "energy_above_hull_meV_per_atom": 2, "cohesive_energy_eV_per_atom": 3.54, "band_gap_eV": 1.53, "gap_is_direct": true, "least_direct_gap_eV": 1.53, "density_g_per_cm3": 3.29, "volume_Å3_per_atom": 22.72, "magnetic_order": "none", "dimensions_of_bonding": 3, "is_polar": true, "nearest_neighbours_Å": {"Si–P": 2.26, "Si–As": 2.35, "Mg–P": 2.55}, "neighbours": {"Mg": "1 P at 2.55 Å and 3 As (2 at 2.61 and 1 at 2.63 Å) [MgPAs₃ tetrahedron, angles 103 to 121°]", "Si": "1 P at 2.26 Å and 3 As (1 at 2.35 and 2 at 2.36 Å) [SiPAs₃ tetrahedron]", "As1": "2 Si at 2.36 Å (115° apart) and 2 Mg at 2.63 Å", "As2": "2 Si at 2.35 and 2.36 Å (116° apart) and 2 Mg at 2.61 Å", "P": "2 Si at 2.26 Å (116° apart) and 2 Mg at 2.55 Å"}, "shortest_distances_of_other_pairs_Å": {"Si–Si": 3.84, "Mg–Mg": 3.85, "Mg–Si": 3.86}, "lowest_mixture_of_other_formulas": [{"formula": "MgSiAs2", "space_group": "I-42d", "share_of_atoms": 0.75, "formation_energy_eV_per_atom": -0.421, "structure_is_from": "the Materials Project"}, {"formula": "MgSiP2", "space_group": "I-42d", "share_of_atoms": 0.25, "formation_energy_eV_per_atom": -0.527, "structure_is_from": "the Materials Project"}], "energy_above_that_mixture_meV_per_atom": 2}, "notes_on_the_results": {"notes": ["Through its 3 As and 1 P, Mg shares corners with 4 Mg (Mg–P/As–Mg 97 to 100°) and 8 Si. Through its 3 As and 1 P, Si shares corners with 8 Mg and 4 Si (Si–P/As–Si 115 to 116°).", "No moments survive from a start with parallel spins.", "The band gap is direct, at Γ."]}, "run_times": {"relaxation_and_ground_state": ["r²SCAN single point, 2 runs (8 atoms): 15 s (60 k-points, spin-polarised) and 26 s (216 k-points) on 4 vCPUs (Intel Xeon).", "r²SCAN relaxation (8 atoms, 60 k-points, 5 steps): 9 s on 4 vCPUs (AMD EPYC 9R45).", "r²SCAN single point with band energies, 2 runs (8 atoms, 60 k-points): 8 s (bands at 15 k-points) and 15 s (bands at 103 k-points) on 4 vCPUs (Intel Xeon 6975P-C).", "Together these used 4.9 vCPU-minutes."]}}